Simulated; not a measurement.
{"title": "Electromigration: the electrons' wind on Nb as it jumps into a vacancy of Al3Nb", "method": "Plane-wave PAW DFT, at 570 eV with a Fermi–Dirac smearing of 0.1 eV and no spin–orbit coupling, in a cell of 128 sites at the cold lattice. r²SCAN relaxed this named jump's ends, from shaken starts, and its path, by a nudged elastic band of five images that also tried three routes to the side, and searched its start and top for lower electronic states. Other routes through the crystal weren't searched here. On a spline through that band, and with no further relaxation, 19 images (half of them by symmetry) gave self-consistent Hamiltonians on 4×4×4 k-points, which the program projected on s, p and d orbitals on 2×2×2. The highest energy is that of a parabola through the top three. The wind is from our own script, and not from that program. It sets each Hamiltonian into the infinite crystal, solves for the scattered waves at the Fermi level (broadened by 0.06 eV) to all orders, fills them as a current would with one relaxation time for all, and sums their work on the atom and its yielding neighbours. Between images it interpolates the Hamiltonians by a cubic, and takes more points of that wherever the force peaks. PBEsol, RPBE and LAK take the same path, scaled to each one's own volume of the crystal, and start from the same spin state. This is a jump in the bulk, whereas atoms in a thin line mostly move along its boundaries and faces. LAK's energies aren't given.", "our tests": "From cells of 64 sites to ones of 108 or 125, r²SCAN's K changed by 1 to 11% for the own atoms of Al, Cu and Mo, by 9 µΩ·cm (over half of a value near zero) for Rh's, and by 40% for Ni in NiAl. From about 100 sites to twice as many, it changed by 7% for that jump and by 4% for one of Al in CuAl2. Twice as many images changed it by 2% or less for Mn in Cu and Nb in Al3Nb, by 3 and 12 µΩ·cm (17% and nearly all, of values near zero) for Ir in IrAl and Rh in RhSi, and by 6 to 48% for Co in Cu, Rh, Ir, W and Co2Si, whose electronic state seems to switch on the way. A band of 11 images changed it by at most 5% in five crooked jumps, and twice the broadening raised Mo's by 11%. On unrelaxed jumps in PBEsol, a rough second route through the program's own linear response gave the force at the top within about 15% in Cu and Al and 35% in Mo. The single relaxation time is untested, and matters most where electrons and holes nearly cancel.", "lab check": "This method missed its lab check. Against 14 firmly measured effective charges times resistivities, nearly all in noble or simple metals, the main method had the wrong sign in 1 (sodium, whose cold cell distorted), and erred by a factor of 1.7 on average, with a wrong sign counted as tenfold. Against 14 less certain ones it had the wrong sign in 4, and the factor was 3.3. In transition metals its sign was wrong in 3 of 4. Most measurements include the direct force, and laboratories differ severalfold. We found none for Ru, Mo, Rh, Ir, W or a compound.", "host": {"formula": "Al3Nb", "structure": "D022", "space group": "I4/mmm (139)", "a, b and c in r²SCAN, Å": [3.835, 3.835, 8.579]}, "jump": {"sites": "from the Nb site to another", "length, Å": 3.83, "in units of a, b and c": [-1.0, 0.0, 0.0], "its path, in r²SCAN": "With its copies this jump leads only within layers. The path bends 1.2 Å off the straight line."}, "result": {"about": "K is the current's work over the whole jump, divided by the jump's length, the charge e and the current density. It's negative where the atom is pushed along the electrons' flow, towards the anode, and K over the metal's resistivity is the wind's part of this jump's effective charge Z*. The field's direct force isn't in it. An element's measured Z* combines all the jumps that carry it through the crystal, and a solute's also has the flow of vacancies around it.", "the wind's coefficient K, in µΩ·cm, for a current along the jump": {"r²SCAN": -354, "PBEsol": -225, "RPBE": -277, "LAK": -448}, "K with the Fermi level 0.05 eV lower and higher, in r²SCAN": [-262, -648], "direction": "As calculated, with the current along the jump, the wind pushes it along the electrons' flow in each method, and their range is 68% of their mean. K's real sign may be the opposite, since this method often had the wrong sign against the few, uncertain measurements in transition metals. This record's doubts may reach the sign too.", "the size of its mean force at 10 MA/cm², in r²SCAN, eV/µm": 0.35, "the highest energy over the start, with no current, eV": {"r²SCAN": 7.53, "PBEsol": 7.35, "RPBE": 6.9}, "rates": {"about": "The common logarithm of (kT/h) exp(−E/kT), per second, for this jump once the vacancy is there, with the highest energy as E. The prefactor is assumed, so it may be a power of ten or two off. In our tests, larger cells changed such barriers by up to 7%, or by up to about 2.5 powers of ten at 105 °C.", "105 °C": {"r²SCAN": -87.5, "PBEsol": -85.1, "RPBE": -79.1}, "400 °C": {"r²SCAN": -43.2, "PBEsol": -41.9, "RPBE": -38.5}}}, "along the path, in r²SCAN": {"the atom's progress along the jump at each image, Å": [0.01, 0.08, 0.18, 0.32, 0.51, 0.75, 1.02, 1.31, 1.62, 1.92, 2.22, 2.52, 2.81, 3.08, 3.31, 3.51, 3.65, 3.74, 3.82], "energy at each image, eV": [0.0, 0.28, 1.03, 2.31, 4.22, 5.84, 7.02, 7.46, 7.53, 7.53, 7.53, 7.46, 7.02, 5.84, 4.22, 2.31, 1.03, 0.28, 0.0], "K in each stretch between images, µΩ·cm (none where the atom advances under 0.08 Å, though the work there counts in the whole)": [null, 291, 504, 2241, -3109, -3038, -71, 164, 1035, 1042, 166, -73, -3061, -3160, 2254, 504, 282, null], "its nearest atoms in r²SCAN, Å": {"at the start": ["2 Al at 2.71", "2 Al at 2.72", "6 Al at 2.87", "2 Al at 2.89"], "at the top": ["1 Al at 2.33", "1 Al at 2.34", "2 Al at 2.67", "1 Al at 2.77"]}, "the whole defect's resistivity, µΩ·cm per at.%": {"by our script, with Ziman's formula, along the jump": {"at the start": 228.0, "at the middle image": 503.0}, "at the start, as a mean over directions": {"by that formula": 196.0, "by the program's own solver, in r²SCAN": 98.4}}}, "doubts": ["Some of these results are doubtful; see the notes after them."], "series": ["The electrons' wind on the host atoms in conductors for wiring"], "structures, in r²SCAN": {"crystal": {"primitive vectors, Å": [[-3.8346, 0.0, 0.0], [0.0, 3.8346, 0.0], [1.9173, -1.9173, -4.2896]], "atoms, Å": ["Al -1.9173 1.9173 0", "Al 0 1.9173 -2.1448", "Al -1.9173 0 -2.1448", "Nb 0 0 0"], "supercell, in primitive vectors": [[-1, 3, 2], [-1, -1, 2], [3, 3, 2]]}, "the jump's two sites, Å": [[0.0, 0.0, 0.0], [-3.8346, 0.0, 0.0]], "the atom and its nearest at the start, from its first site": ["Nb -0.011 0 0", "Al -2.006 -1.829 0", "Al -2.006 1.829 0", "Al 1.914 -1.919 0", "Al 1.915 1.919 0", "Al -1.902 0 -2.16", "Al -1.902 0 2.16", "Al -0.002 -1.924 -2.133", "Al -0.002 1.924 -2.134", "Al -0.002 -1.924 2.134", "Al -0.002 1.924 2.133", "Al 1.912 0 2.152", "Al 1.912 0 -2.152", "Nb -0.01 3.826 0", "Nb -0.01 -3.825 0", "Nb 3.834 0 0", "Al 0.001 0 -4.279", "Al 0.001 0 4.279"], "the atom and its nearest at the top, from its first site": ["Nb -1.916 0.963 0.631", "Al -1.918 2.327 -1.263", "Al -1.918 -0.285 2.617", "Al 0.028 1.892 2.203", "Al -3.862 1.892 2.202", "Al -1.917 -1.752 0.099", "Al -1.917 -0.045 -2.086", "Al -1.917 3.746 2.042", "Nb -0.009 3.834 -0.072", "Nb -3.825 3.834 -0.072", "Al 0.229 1.914 -2.25", "Al -4.064 1.914 -2.251", "Nb -1.917 1.889 4.302", "Al 0.018 -1.964 2.153", "Al -3.853 -1.965 2.153", "Al 1.789 1.787 0.02", "Al -5.624 1.787 0.02", "Al 1.932 -0.011 2.16", "Al -5.766 -0.011 2.16", "Al 0.018 -0.023 4.414", "Al -3.852 -0.023 4.415"]}, "notes_on_the_results": {"doubts": ["Our script's resistivity of the defect at rest is 99% above that of the program's own solver, so its models or its single relaxation time may not suit this case.", "This crystal has few carriers, and our tests were in good metals, so K may be far off.", "Another atom moves 1.3 Å from its site on the way."]}, "run_times": ["r²SCAN relaxation of the perfect crystal (4 atoms): 12 s on 8 vCPUs (AMD EPYC).", "r²SCAN relaxations and nudged elastic band in the DFT code (127 atoms): 6,945 s on 16 vCPUs (AMD EPYC).", "r²SCAN single points along a jump, with their models in local orbitals, in the DFT code (127 atoms): 3,228 s on 32 vCPUs (AMD EPYC).", "PBEsol stresses of the perfect crystal, for its volume, in the DFT code (4 atoms): 12 s on 8 vCPUs (AMD EPYC).", "PBEsol single points along a jump, with their models in local orbitals, in the DFT code (127 atoms): 3,203 s on 32 vCPUs (Intel Xeon).", "RPBE stresses of the perfect crystal, for its volume, in the DFT code (4 atoms): 12 s on 8 vCPUs (AMD EPYC).", "RPBE single points along a jump, with their models in local orbitals, in the DFT code (127 atoms): 2,930 s on 32 vCPUs (AMD EPYC).", "LAK stresses of the perfect crystal, for its volume, in the DFT code (4 atoms): 38 s on 8 vCPUs (Intel Xeon).", "LAK single points along a jump, with their models in local orbitals, in the DFT code (127 atoms): 4,724 s on 32 vCPUs (Intel Xeon).", "r²SCAN residual resistivity in the DFT code (127 atoms): 322 s on 16 vCPUs (AMD EPYC)."]}